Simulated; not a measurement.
{"formula": "Ni2VBO6", "space_group": "Pnma", "property": "Bader charges", "method": {"name": "r²SCAN+U (U = 2.4 eV on Ni and 1 eV on V), with Bader's analysis of the density", "program": "our DFT code", "known_error": "In our tests on over 100 crystals, our DFT code's and VASP's mean charges of an element differed by 0.01 e in the median, and by about 0.3 e at most, in perchlorates, where our DFT code's match a calculation with all the electrons."}, "notes": ["Sites are numbered by element in the order of the structure's list, and are given only where an element's atoms differ by 0.05 e or more.", "A Bader charge is not an oxidation state: in a salt it's usually smaller, and in an alloy it also counts how the atoms share the space.", "Our own script averages the atoms' charges, and gives any maximum of the density on a bond between two like atoms of a non-metal or metalloid to those atoms.", "The remaining notes are on the crystal's structure and ground state.", "In our tests on oxides of divalent Mn or Ni, the gap in r²SCAN with a U was mostly too narrow, by up to 1.8 eV.", "r²SCAN+U can choose the wrong magnetic order, or give one to a crystal that really has none."], "values": {"mean_charges_e": {"Ni": 1.38, "V": 2.35, "B": 2.42, "O": -1.26}, "charges_of_unlike_sites_e": {"O1": -1.32, "O2": -1.44, "O3": -1.0, "O4": -1.39}, "mean_basin_volumes_Å3": {"Ni": 8.5, "V": 6.5, "B": 1.2, "O": 11.1}}, "structure": {"cell": {"a": 9.746, "b": 8.52, "c": 4.401}, "sites": [["Ni", "8d", 0.1347, 0.0708, 0.0165], ["V", "4c", 0.4185, 0.25, 0.0309], ["B", "4c", 0.2283, 0.25, 0.588], ["O", "4c", 0.0786, 0.25, 0.7133], ["O", "4c", 0.228, 0.25, 0.2634], ["O", "8d", 0.0401, 0.5921, 0.7442], ["O", "8d", 0.2039, 0.6159, 0.2417]], "relaxed_in": "r²SCAN+U (U = 2.4 eV on Ni and 1 eV on V)", "starting_structure": "a guess, made by putting other elements into another crystal's structure, and relaxing or resizing it with learned potentials"}, "ground_state": {"method": "r²SCAN+U", "program": "our DFT code", "energy_above_hull_meV_per_atom": 6, "magnetic_order": "antiferromagnetic"}, "run_times": {"this_property": ["Our DFT code, r²SCAN+U single point with Bader charges (40 atoms, 108 k-points, spin-polarised): 93 s on 16 vCPUs (AMD EPYC)."]}}